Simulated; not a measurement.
{"formula": "Sr6Sb3P", "space_group": "P2_1/c", "property": "band gap", "method": {"name": "HSE06, without phonons or spin–orbit coupling, but for the values that name the coupling", "program": "dft", "known_error": "In our tests on 150 semiconductors to which it gave 1 to 4 eV, HSE06 missed the measured gap by 0.3 eV on average, and was up to about 1 eV too narrow in ionic ones."}, "notes": ["The change that spin–orbit coupling makes to the gap is from HSE06 made self-consistent with it.", "In our tests on 16 gaps under 4 eV, HSE06 with the coupling was 0.2 eV narrower than measured on average, and it can be 1 eV narrower in an ionic crystal."], "values": {"band_gap_eV": 1.41, "gap_type": "direct", "valence_top_at": "Γ", "conduction_bottom_at": "Γ", "least_direct_gap_eV": 1.41, "band_gap_with_spin_orbit_eV": 1.34, "least_direct_gap_with_spin_orbit_eV": 1.34}, "structure": {"cell": {"a": 7.975, "b": 8.538, "c": 13.829, "beta": 124.91}, "sites": [["Sr", "4e", 0.1312, 0.1809, 0.4355], ["Sr", "4e", 0.251, 0.6999, 0.4278], ["Sr", "4e", 0.3995, 0.0687, 0.2595], ["Sb", "2a", 0, 0, 0], ["Sb", "4e", 0.2227, 0.0772, 0.7478], ["P", "2d", 0.5, 0, 0.5]], "relaxed_in": "r²SCAN+rVV10", "starting_structure": "a calculated one from the Alexandria database"}, "ground_state": {"method": "r²SCAN+rVV10", "program": "dft", "energy_above_hull_meV_per_atom": 54, "band_gap_eV": 1.23, "band_gap_with_spin_orbit_eV": 1.17, "magnetic_order": "none"}, "run_times": {"this_property": ["HSE06 single point with band energies (20 atoms, 18 k-points, bands at 8 k-points): 41 s on 32 vCPUs (AMD EPYC).", "HSE06 single point (20 atoms, 6 k-points): 16 s on 16 vCPUs (AMD EPYC).", "HSE06+SOC single point (20 atoms, 6 k-points): 48 s on 32 vCPUs (AMD EPYC).", "Together these used 52 vCPU-minutes."]}}